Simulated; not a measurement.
{"formula": "C14H12N4O5", "space_group": "P-1", "property": "Bader charges", "method": {"name": "r²SCAN+rVV10, with Bader's analysis of the density", "program": "our DFT code", "known_error": "In our tests on over 100 crystals, our DFT code's and VASP's mean charges of an element differed by 0.01 e in the median, and by about 0.3 e at most, in perchlorates, where our DFT code's match a calculation with all the electrons."}, "notes": ["Sites are numbered by element in the order of the structure's list, and are given only where an element's atoms differ by 0.05 e or more.", "A Bader charge is not an oxidation state: in a salt it's usually smaller, and in an alloy it also counts how the atoms share the space.", "Our own script averages the atoms' charges, and gives any maximum of the density on a bond between two like atoms of a non-metal or metalloid to those atoms."], "caution": "The crystal's structure or ground state is in some doubt; see the notes after the results.", "values": {"mean_charges_e": {"C": 0.2, "H": 0.12, "O": -0.64, "N": -0.26}, "charges_of_unlike_sites_e": {"C1": 0.01, "C2": 0.29, "C3": 0.06, "C4": 0.02, "C5": 0.33, "C6": 0.55, "C7": -0.04, "C8": -0.04, "C9": 0.44, "C10": 0.65, "C11": 0.0, "C12": -0.04, "C13": 0.54, "C14": -0.02, "H1": 0.16, "H2": 0.12, "H3": 0.12, "H4": 0.05, "H5": 0.09, "H6": 0.04, "H7": 0.08, "H8": 0.5, "H9": 0.1, "H10": 0.07, "H11": 0.05, "H12": 0.1, "O1": -0.51, "O2": -0.5, "O3": -0.49, "O4": -0.55, "O5": -1.16, "N1": 0.32, "N2": 0.29, "N3": -0.87, "N4": -0.77}, "mean_basin_volumes_Å3": {"C": 9.6, "H": 5.9, "O": 15.6, "N": 10.1}}, "structure": {"cell": {"a": 6.848, "b": 7.488, "c": 14.153, "alpha": 97.89, "beta": 97.43, "gamma": 108.68}, "sites": [["C", "2i", 0.0023, 0.1792, 0.2621], ["C", "2i", 0.0264, 0.0464, 0.3194], ["C", "2i", 0.0529, 0.1477, 0.7173], ["C", "2i", 0.0941, 0.8842, 0.833], ["C", "2i", 0.1553, 0.2131, 0.8132], ["C", "2i", 0.175, 0.0824, 0.8753], ["C", "2i", 0.3001, 0.7317, 0.1391], ["C", "2i", 0.317, 0.603, 0.1983], ["C", "2i", 0.3578, 0.733, 0.5968], ["C", "2i", 0.3621, 0.0654, 0.1134], ["C", "2i", 0.372, 0.9297, 0.1759], ["C", "2i", 0.4084, 0.6708, 0.2962], ["C", "2i", 0.4606, -0.0039, 0.2755], ["C", "2i", 0.4807, 0.866, 0.3347], ["H", "2i", 0.0359, 0.2494, 0.6725], ["H", "2i", 0.0597, 0.3307, 0.2934], ["H", "2i", 0.1154, 0.7839, 0.8778], ["H", "2i", 0.2169, 0.7719, 0.5887], ["H", "2i", 0.2348, 0.6821, 0.0624], ["H", "2i", 0.2618, 0.4506, 0.1684], ["H", "2i", 0.315, 0.5784, 0.5899], ["H", "2i", 0.3388, 0.2811, 0.9971], ["H", "2i", 0.439, 0.2182, 0.1436], ["H", "2i", 0.4252, 0.5713, 0.3431], ["H", "2i", 0.4469, 0.7809, 0.5407], ["H", "2i", 0.4456, 0.0832, 0.5898], ["O", "2i", 0.1833, -0.0054, 0.4611], ["O", "2i", 0.1931, 0.2847, 0.4529], ["O", "2i", 0.2194, 0.5211, 0.7877], ["O", "2i", 0.3206, 0.4822, 0.9324], ["O", "2i", 0.4822, 0.8132, 0.6917], ["N", "2i", 0.1404, 0.1127, 0.4175], ["N", "2i", 0.2354, 0.4165, 0.8456], ["N", "2i", 0.267, 0.1378, 0.9697], ["N", "2i", 0.2686, 0.0031, 0.0241]], "relaxed_in": "r²SCAN+rVV10", "starting_structure": "a measured one from the Crystallography Open Database"}, "ground_state": {"method": "r²SCAN+rVV10", "program": "our DFT code", "energy_above_hull_meV_per_atom": 441, "magnetic_order": "none"}, "notes_on_the_results": {"notes": ["The basins leave out 3% of the cell, where the density is under 0.001 electrons per bohr³.", "The remaining notes are on the crystal's structure and ground state.", "In our tests on crystals of molecules, so narrow a gap in r²SCAN+rVV10 was typically 25 to 40% narrower than HSE06's, which may itself be too narrow."]}, "run_times": {"this_property": ["Our DFT code, r²SCAN+rVV10 single point with Bader charges (70 atoms, 72 k-points): 71 s on 16 vCPUs (Intel Xeon)."]}}